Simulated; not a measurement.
{"formula": "SrCo4Al8", "space_group": "I4/mmm", "property": "magnetic moments under pressure", "method": {"name": "r²SCAN, from cells of slightly less and more volume with the shape and atoms relaxed, at 0 K", "program": "dft", "known_error": "In our tests of r²SCAN on three strongly magnetic metals, the net moment's fall with pressure was within 12% of the measured one in two of them, but three times too small in YFe₂, and in 29 crystals whose d ln m/d ln V was 1 or more, another meta-GGA found no magnetic order in half, and typically differed by a factor of two in the rest."}, "notes": ["The remaining notes are on the crystal's structure and ground state.", "r²SCAN puts the magnetic metals Cr, Fe and Co too low in energy beside many of their compounds, so one that has been made can seem unstable, most of all where that element is among its competing phases.", "r²SCAN can give a metal moments that are too large, or that the real one lacks, and can choose the wrong order."], "caution": "The crystal's structure or ground state is in some doubt; see the notes after the results.", "values": {"log_moment_slope_with_log_volume": 1.85, "hydrostatic_bulk_modulus_GPa": 114}, "structure": {"cell": {"a": 8.763, "c": 4.972}, "sites": [["Sr", "2a", 0, 0, 0], ["Co", "8f", 0.25, 0.25, 0.25], ["Al", "8i", 0.3469, 0, 0], ["Al", "8j", 0.2749, 0.5, 0]], "relaxed_in": "r²SCAN", "starting_structure": "a guess, made by putting other elements into a known structure and scaling its cell"}, "ground_state": {"method": "r²SCAN", "program": "dft", "energy_above_hull_meV_per_atom": 125, "magnetic_order": "ferromagnetic", "kind_of_order_is_decided_in_this_method": false}, "notes_on_the_results": {"notes": ["With 2% less and more volume (steps of 0.02 in ln V), and the shape and atoms relaxed, in the same magnetic order, the pressure changes by +2.39 and −2.17 GPa, which is a bulk modulus of 114 GPa. Each 1% of volume changes a by 0.33% and c by 0.33%.", "The integral of the spin density's size, which is 0.44 μB per atom, changes by −3.74% when squeezed and by +3.64% when stretched, so d ln m/d ln V is 1.85. The net moment changes by −0.132 and +0.130 μB per formula unit.", "The remaining notes are on the crystal's structure and ground state.", "The magnetic order is undecided, since the lowest states are too close to rank with confidence."]}, "run_times": {"this_property": ["r²SCAN relaxation in a fixed cell, 5 runs (13 atoms, 500 k-points, spin-polarised): from 16 s (1 step) to 36 s (4 steps) on 16 vCPUs, summing to 1.9 min."]}}